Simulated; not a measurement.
{"formula": "Zn7Ga4Al", "space_group": "P-3m1", "property": "Bader charges", "method": {"name": "r²SCAN, with Bader's analysis of the density", "program": "our DFT code", "known_error": "In our tests on over 100 crystals, our DFT code's and VASP's mean charges of an element differed by 0.01 e in the median, and by about 0.3 e at most, in perchlorates, where our DFT code's match a calculation with all the electrons."}, "notes": ["Sites are numbered by element in the order of the structure's list, and are given only where an element's atoms differ by 0.05 e or more.", "A Bader charge is not an oxidation state: in a salt it's usually smaller, and in an alloy it also counts how the atoms share the space.", "Our own script averages the atoms' charges, and gives any maximum of the density on a bond between two like atoms of a non-metal or metalloid to those atoms.", "Electrons between the atoms, as in an electride, count as an atom's unless the density has a maximum there."], "structure": {"cell": {"a": 2.885, "c": 25.829}, "sites": [["Zn", "1a", 0, 0, 0], ["Zn", "2c", 0, 0, 0.2479], ["Zn", "2d", "1/3", "2/3", 0.1684], ["Zn", "2d", "1/3", "2/3", 0.4167], ["Ga", "2d", "1/3", "2/3", 0.6678], ["Ga", "2d", "1/3", "2/3", 0.9158], ["Al", "1b", 0, 0, 0.5]], "relaxed_in": "r²SCAN", "starting_structure": "a calculated one from the Alexandria database"}, "values": {"mean_charges_e": {"Zn": -0.04, "Ga": -0.07, "Al": 0.56}, "charges_of_unlike_sites_e": {"Zn1": 0.06, "Zn2": 0.04, "Zn3": 0.04, "Zn4": -0.25}, "mean_basin_volumes_Å3": {"Zn": 15.2, "Ga": 16.6, "Al": 13.6}}, "ground_state": {"method": "r²SCAN", "program": "our DFT code", "energy_above_hull_meV_per_atom": 71, "magnetic_order": "none"}, "run_times": {"this_property": ["Our DFT code, r²SCAN single point with Bader charges (12 atoms, 648 k-points): 42 s on 4 vCPUs (AMD EPYC)."]}}